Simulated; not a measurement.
{"formula": "BaRhIn4", "space_group": "Cmcm", "property": "relaxed structure and formation energy", "method": {"name": "r²SCAN", "program": "dft", "known_error": "On alloys and other crystals with few anions or none in our tests, it missed measured formation enthalpies by 0.05 eV per atom and volumes by 1.5% on average. Its competing phases and elements may have used any of our builds. Put on one zero, their energies agreed within 0.13 meV per atom in nine of ten, but about one magnetic run in fifty ended in another state."}, "notes": ["A learned potential took the relaxation's first steps, and DFT finished it. No distortion of lower symmetry was looked for, except any that an order of spins or orbitals brings, so the crystal may be unstable against one.", "The hull is built from a list of measured and predicted phases of these elements, in the same method. Most of those were relaxed by a learned potential and then loosely by DFT, which in a few left the potential's cell as it was.", "In our tests the cohesive energies of 22 transition metals missed by 0.4 eV per atom on average, and a compound carries its elements' errors in proportion.", "The states at the Fermi level are averaged over about 0.1 eV.", "A label such as In1 counts that element's sites, in the structure's order.", "The formation energy is relative to bcc Ba, fcc Rh and tetragonal In."], "values": {"formation_energy_eV_per_atom": -0.509, "energy_above_hull_meV_per_atom": 50, "cohesive_energy_eV_per_atom": 3.35, "band_gap_eV": 0.0, "states_at_fermi_level_per_eV_per_atom": 0.46, "unenhanced_sommerfeld_coefficient_mJ_per_K2_per_mol_of_atoms": 1.09, "density_g_per_cm3": 7.52, "volume_Å3_per_atom": 25.74, "magnetic_order": "none", "dimensions_of_bonding": 3, "is_polar": false, "nearest_neighbours_Å": {"Rh–In": 2.64, "In–In": 2.95, "Ba–In": 3.49}, "neighbours": {"Ba": "13 In at 3.49 to 3.81 Å and 2 Rh at 3.64 Å", "Rh": "7 In (1 at 2.64, 2 at 2.71 and 4 at 2.80 Å) and 2 Ba at 3.64 Å", "In1": "8 In (4 at 3.27, 2 at 3.46 and 2 at 3.73 Å) and 4 Ba at 3.65 Å [cuboctahedron]", "In2": "1 Rh at 2.64 Å, 8 In (4 at 3.27 and 4 at 3.42 Å) and 3 Ba (1 at 3.51 and 2 at 3.81 Å) [distorted cuboctahedron]", "In3": "3 Rh (1 at 2.71 and 2 at 2.80 Å), 6 In at 2.95 to 3.46 Å and 3 Ba (2 at 3.49 and 1 at 3.71 Å)"}, "lowest_mixture_of_other_formulas": [{"formula": "Ba2Rh4In13", "space_group": "Cmc2_1", "share_of_atoms": 0.603, "formation_energy_eV_per_atom": -0.516, "structure_is_by_analogy": true}, {"formula": "BaIn2", "space_group": "Imma", "share_of_atoms": 0.309, "formation_energy_eV_per_atom": -0.655, "structure_is_from": "the Materials Project"}, {"formula": "Rh5In6", "space_group": "P-3m1", "share_of_atoms": 0.087, "formation_energy_eV_per_atom": -0.512, "structure_is_from": "our own calculations"}], "energy_above_that_mixture_meV_per_atom": 50}, "structure": {"cell": {"a": 4.614, "b": 17.93, "c": 7.467}, "sites": [["Ba", "4c", 0, 0.3814, 0.25], ["Rh", "4c", 0, 0.7244, 0.25], ["In", "4a", 0, 0, 0], ["In", "4c", 0, 0.5772, 0.25], ["In", "8f", 0, 0.1918, 0.0526]], "relaxed_in": "r²SCAN", "before_relaxation": {"source": "a calculated one from the Alexandria database", "space_group": "Cmcm", "cell": {"a": 4.639, "b": 18.087, "c": 7.528}, "sites": [["Ba", "4c", 0, 0.3816, 0.25], ["Rh", "4c", 0, 0.7245, 0.25], ["In", "4a", 0, 0, 0], ["In", "4c", 0, 0.5772, 0.25], ["In", "8f", 0, 0.1909, 0.0514]]}}, "notes_on_the_results": {"notes": ["Another structure of this formula, one built by analogy with a form of BaIrIn₄, in space group Pmma, lies 32 meV per atom below the crystal. That structure has a formation energy of −0.541 eV per atom and 25.6 Å³ per atom, and is listed with 12 atoms in its primitive cell. On its own mesh of k-points, that structure's gap is zero in r²SCAN.", "No lower state came from starting with parallel or opposed spins."]}, "run_times": {"relaxation_and_ground_state": ["The learned potential PET-MAD, first guess at the structure, which DFT may not use (12 atoms): 11 s on 4 vCPUs (Intel Xeon).", "r²SCAN single point, 3 runs (12 atoms): from 23 s (144 k-points, light settings) to 25 s (192 k-points, light settings) on 4 vCPUs (AMD EPYC), summing to 73 s.", "r²SCAN single point, 8 runs: from 10 s (12 atoms, 144 k-points, spin-polarised, light settings) to 31 s (24 atoms, 96 k-points, spin-polarised, light settings) on 16 vCPUs, summing to 2.6 min.", "r²SCAN relaxation (12 atoms, 160 k-points, 5 steps): 13 s on 16 vCPUs (AMD EPYC).", "r²SCAN single point with band energies (12 atoms, 162 k-points, bands at 152 k-points): 12 s on 16 vCPUs (AMD EPYC).", "Together these used 54 vCPU-minutes."]}}